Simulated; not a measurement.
{"formula": "La8IrIn3", "space_group": "P6_3mc", "property": "Mössbauer parameters", "of": {"nucleus": "193Ir"}, "method": {"name": "r²SCAN", "program": "dft", "known_error": "These runs use's own PAW data, which differ from the ground state's."}, "notes": ["Spin–orbit coupling is left out, which can move the gradients at and beside Ir and In. In our tests it moved some heavy elements' by next to nothing, and Bi's in Bi₂Se₃ by over half."], "structure": {"cell": {"a": 11.052, "c": 7.275}, "sites": [["La", "2a", 0, 0, 0], ["La", "2b", "1/3", "2/3", 0.1207], ["La", "6c", 0.1761, 0.8239, 0.7801], ["La", "6c", 0.4647, 0.5353, 0.5111], ["Ir", "2b", "1/3", "2/3", 0.7179], ["In", "6c", 0.1641, 0.8359, 0.2551]], "relaxed_in": "r²SCAN", "starting_structure": "a guess, made by putting other elements into another crystal's structure, and relaxing or resizing it with learned potentials"}, "values": {"sites": {"Ir": {"isomer_shift_mm_per_s": 2.69, "quadrupole_splitting_mm_per_s": 0.08, "Vzz_1e21_V_per_m2": 0.49, "asymmetry": 0, "Vzz_axis": "along c (towards a neighbouring La)"}}}, "ground_state": {"method": "r²SCAN", "program": "dft", "energy_above_hull_meV_per_atom": 0, "magnetic_order": "none"}, "notes_on_the_results": {"notes": ["The parameters are for atoms at rest. Velocities are for the γ ray of 73 keV. The splitting has the sign of eQVzz, for the ground level's tabulated quadrupole moment Q of +751 mb (Stone, IAEA, INDC(NDS)-0833, 2021).", "By Löwdin's projections in the DFT code, Ir's d orbitals hold 7.93 electrons, and dxy + dx²−y² − (dxz + dyz)/2 − dz² is −0.03, with z along the axis of Vzz. These counts move charge from anions to cations, so they compare only between sites with like neighbours, and to about 0.03 electron. A positive imbalance makes Vzz more positive, but uneven p orbitals, which aren't counted, often outweigh it.", "The isomer shift is against Ir metal, from the density at the nucleus by a straight line that is fitted to the measured shifts of 7 sites. So few sites make the known error itself unsure, and five of them are complex ions, which we calculated in salts of our own choice."]}, "run_times": {"this_property": ["r²SCAN single point with electric field gradients (24 atoms, 324 k-points): 2.3 min on 4 vCPUs (Intel Xeon).", "r²SCAN single point with electric field gradients on a coarser k-mesh as a check (24 atoms, 175 k-points): 3.0 min on 4 vCPUs (Intel Xeon).", "r²SCAN single point (24 atoms, 175 k-points): 53 s on 16 vCPUs (Intel Xeon).", "Together these used 35 vCPU-minutes."]}}